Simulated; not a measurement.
{"material": "amorphous SiO₂/largely crystalline HfO₂ with an oxide layer of Mg, at 10.9×10¹⁴ cations/cm²", "family": "thinner and thicker dipole layers between amorphous silica and largely crystalline hafnia", "design": {"dopant": "Mg", "codopant": null, "share": 50, "cations": 12}, "added_cations_1e14_per_cm2": {"Mg": 10.88}, "method": "Learned potentials made this structure. NEP89 quenched the two films, and PET-MAD relaxed them, and then, with every mass set to 25 u, melted the middle of the stack at 5000 K, held it at 3200 K for 4.5 ps, cooled it to 1400 K in 9 ps and then to 100 K, and relaxed it. r²SCAN at 500 eV (PAW, Γ point, dipole correction) then relaxed it for up to 12 steps, towards 0.12 eV/Å. Atoms tagged 0 stayed where the potentials put them, and those tagged 2 moved as one body. The undoped stacks' and crystalline oxides' values were calculated beforehand in the DFT code, with the same PAW files. A threshold shift is the vacuum step of a blank, which is the same stack with a layer of HfO₂, less this stack's. The blank's layer has as many cations as this one. What HSE06 adds to the blank is taken from a blank with eight. No cell was tested for whether bonds still join the silica to the hafnia.", "check_against_measurements": "At this dose the method failed its check. With La, Al and Y, mean shifts from the blank were 0.37 V off, where predicting no shift gives 0.29, though the three came out in the measured order. From the stack with no layer, which wasn't the check's zero, they were 0.20 V off. The measured values were interpolated or scaled from other doses, and the other elements and quantities are unchecked at this one. Measured with Mg alone, in other stacks: −0.2 V (Ritzenthaler et al., ICICDT 2015) and −0.5 V (Sato et al., VLSI Symposium 2008), both at unknown doses.", "limits": "There is no silicon channel, gate metal or fixed charge, and the layer was put at the interface by hand. The potentials have no explicit long-range electrostatics. PET-MAD's energies favour large dipoles more than r²SCAN's do, so it probably exaggerates differences between layers. The slab's free faces can set its gap. The melt's height is fixed by an assumed volume for each oxide, which the added thickness mostly repeats.", "note": "This is one small glass. Its step scatters from glass to glass by 0.6 to 1.2 V, depending on the layer, so only the mean of many is a prediction. A state's shares are as the DFT code divides it among the atoms, and another division would give other shares.", "zero_of_the_shifts": "The blank only adds HfO₂ to HfO₂, which should shift nothing, yet its vacuum step lies 0.41 ± 0.05 V from that of the stack with no layer, for an unknown cause. So the zero of these shifts is unsure by about that much, and those from the blank were mostly more negative than the measured ones.", "threshold_shift_of_all_cells_V": {"mean": -0.498, "standard_error": 0.091, "cells": 128, "mean_from_the_stack_with_no_layer": -0.088}, "r2SCAN": {"vacuum_step_hafnia_less_silica_eV": -0.887, "slab_gap_eV": 4.062, "highest_filled_state_shares": {"O": 0.94, "Si": 0.04, "Hf": 0.0, "Mg": 0.02}, "lowest_empty_state_shares": {"O": 0.4, "Si": 0.0, "Hf": 0.59, "Mg": 0.01}, "threshold_shift_V": -0.638, "largest_force_left_eV_per_angstrom": 0.072, "dopants": {"Mg": {"effective_coordination_number": 4.01, "oxygen_bond_angstrom": 2.009, "share_of_its_oxygens_on_Si": 0.53, "share_of_its_oxygens_on_Hf": 0.58}}, "Si_O_Si_bridges": 38, "oxygens_on_one_Si": 20, "O_O_bonds": 0}, "structure_from_the_learned_potentials": {"cell_angstrom": [10.5, 10.5, 29.0], "elements": "O O Si Si O O O O O Si O O O Si Si Si O O Si O Si O O Si O Si O Si O O O O O O O Si Si O Si O Si Si Si O O O Si Si O Si O O O O Si O O Si O O O O O O Si O O O O O Si O Hf O O O O Hf Hf Hf O O O O O Hf O Hf O Hf O O O O Hf Hf O O Hf O O O Hf Hf Hf O O O O Hf O O Hf O O Hf Hf O O O O O O O O Hf O Hf O O O O Hf O O O Hf Hf O Hf O O Hf O Mg O Mg Mg O Mg O Mg Mg O O O Mg Mg Mg O O O Mg O Mg O Mg O", "tags": "010111000101001111101011001110110110000000100001010000011011101101010011221212221111212121112222121211121222112221121122122111121112122122211212111111111111111111111111", "positions_angstrom": [[4.548, 9.423, 6.374], [9.854, 3.545, 9.415], [1.286, 8.733, 8.983], [0.496, 2.398, 9.89], [2.86, 5.545, 10.885], [5.389, 3.482, 13.062], [8.358, 1.677, 8.545], [8.595, 7.397, 7.838], [8.01, 4.345, 7.65], [4.337, 6.078, 10.365], [7.079, 8.586, 5.885], [9.935, 0.389, 15.996], [4.397, 6.359, 8.761], [4.321, 5.8, 7.265], [2.592, 10.136, 11.376], [4.537, 8.139, 12.498], [9.11, 8.632, 10.372], [7.995, 8.324, 15.118], [8.068, 7.053, 14.042], [0.946, 1.65, 8.527], [9.327, 7.325, 9.352], [2.76, 8.645, 8.296], [6.024, 1.232, 9.804], [5.787, 3.611, 11.519], [8.089, 6.135, 5.658], [7.242, 4.876, 6.305], [7.918, 10.348, 11.993], [4.381, 1.575, 9.803], [5.555, 9.052, 13.247], [6.336, 0.711, 5.403], [4.829, 7.454, 11.053], [5.483, 4.998, 10.76], [6.229, 2.314, 7.442], [4.187, 6.788, 13.449], [2.403, 3.786, 12.904], [0.662, 1.818, 6.916], [0.393, 9.435, 6.309], [3.767, 2.085, 8.376], [6.037, 2.273, 5.844], [2.039, 2.406, 6.34], [8.977, 3.139, 8.114], [6.831, 1.205, 8.442], [9.036, 1.581, 15.269], [0.237, 0.528, 6.01], [6.647, 10.227, 7.822], [4.456, 2.57, 5.704], [3.451, 2.866, 6.959], [8.753, 8.981, 11.946], [1.895, 8.942, 5.867], [1.859, 4.399, 11.51], [9.952, 2.892, 6.831], [6.951, 3.549, 5.333], [3.434, 4.455, 7.241], [9.718, 8.455, 5.715], [8.378, 7.651, 6.25], [4.485, 2.657, 11.0], [10.145, 1.586, 10.982], [3.227, 8.516, 6.722], [7.461, 1.132, 15.105], [9.567, 6.403, 14.19], [3.119, 8.901, 12.257], [3.613, 6.975, 6.394], [3.818, 5.423, 15.547], [5.121, 0.023, 15.899], [6.135, 9.835, 6.324], [8.719, 6.07, 10.045], [0.512, 7.299, 9.16], [1.091, 4.24, 15.496], [0.296, 9.447, 7.922], [5.799, 5.492, 6.699], [3.408, 6.878, 14.862], [1.421, 9.572, 10.378], [1.482, 0.145, 22.138], [5.316, 8.9, 21.658], [9.11, 7.073, 19.263], [0.113, 0.149, 23.61], [6.668, 7.175, 20.106], [9.318, 1.895, 23.238], [1.481, 7.146, 22.136], [9.318, 8.894, 23.24], [9.229, 5.445, 16.768], [9.667, 1.754, 18.502], [2.106, 9.924, 16.968], [10.008, 9.307, 13.021], [5.362, 7.148, 23.616], [4.921, 6.272, 17.306], [8.173, 0.145, 23.666], [2.908, 3.599, 16.56], [2.593, 1.895, 21.854], [10.243, 3.733, 17.582], [4.426, 7.842, 18.433], [8.99, 3.001, 16.108], [0.114, 7.148, 23.611], [8.173, 3.646, 23.665], [4.066, 8.894, 23.241], [6.73, 7.146, 22.142], [10.36, 9.414, 18.84], [0.066, 5.401, 21.653], [3.971, 9.533, 17.155], [7.841, 1.896, 21.854], [3.757, 4.975, 18.089], [6.84, 1.869, 17.933], [7.713, 5.478, 19.521], [1.481, 3.646, 22.137], [0.402, 7.436, 18.585], [8.173, 7.145, 23.667], [5.362, 0.147, 23.615], [7.842, 5.396, 21.853], [4.52, 10.427, 18.928], [7.95, 2.036, 19.463], [7.844, 8.895, 21.854], [5.362, 3.647, 23.617], [4.065, 5.395, 23.243], [7.031, 5.901, 14.519], [9.13, 4.076, 19.194], [4.066, 1.894, 23.243], [5.649, 1.953, 16.388], [1.041, 5.537, 17.825], [0.067, 8.9, 21.654], [5.315, 5.4, 21.659], [1.696, 7.094, 20.001], [0.113, 3.647, 23.609], [2.921, 3.646, 23.665], [2.143, 0.815, 12.398], [7.341, 0.047, 20.061], [0.673, 0.492, 17.923], [6.814, 3.693, 20.051], [6.731, 0.144, 22.143], [6.992, 8.804, 17.872], [1.393, 2.491, 17.393], [6.854, 5.873, 17.699], [2.921, 0.145, 23.665], [0.332, 6.128, 15.666], [0.066, 1.9, 21.652], [2.595, 8.896, 21.85], [1.862, 0.646, 19.64], [9.318, 5.395, 23.239], [6.73, 3.646, 22.142], [5.315, 1.901, 21.659], [3.371, 1.856, 19.674], [10.301, 7.882, 16.609], [2.92, 7.145, 23.664], [5.91, 8.994, 19.42], [2.593, 5.396, 21.852], [5.363, 4.865, 14.33], [7.368, 3.268, 11.25], [0.162, 0.628, 12.624], [8.216, 7.536, 17.08], [4.053, 2.313, 17.799], [6.594, 9.849, 14.616], [5.938, 3.862, 15.95], [9.042, 4.575, 11.018], [0.58, 3.555, 13.703], [9.884, 1.959, 13.89], [3.734, 2.482, 15.198], [7.961, 7.659, 12.552], [9.921, 9.123, 15.041], [3.618, 2.336, 13.174], [2.486, 5.347, 19.554], [1.797, 3.209, 10.364], [3.694, 0.245, 10.332], [4.254, 7.804, 15.923], [7.682, 4.617, 16.001], [2.3, 3.484, 20.012], [8.133, 1.468, 11.105], [0.287, 4.615, 11.956], [8.956, 9.07, 20.124], [1.866, 7.183, 14.852]]}, "structure_after_r2SCAN": {"cell_angstrom": [10.5, 10.5, 29.0], "elements": "O O Si Si O O O O O Si O O O Si Si Si O O Si O Si O O Si O Si O Si O O O O O O O Si Si O Si O Si Si Si O O O Si Si O Si O O O O Si O O Si O O O O O O Si O O O O O Si O Hf O O O O Hf Hf Hf O O O O O Hf O Hf O Hf O O O O Hf Hf O O Hf O O O Hf Hf Hf O O O O Hf O O Hf O O Hf Hf O O O O O O O O Hf O Hf O O O O Hf O O O Hf Hf O Hf O O Hf O Mg O Mg Mg O Mg O Mg Mg O O O Mg Mg Mg O O O Mg O Mg O Mg O", "tags": "010111000101001111101011001110110110000000100001010000011011101101010011221212221111212121112222121211121222112221121122122111121112122122211212111111111111111111111111", "positions_angstrom": [[4.548, 9.423, 6.374], [9.859, 3.587, 9.391], [1.286, 8.733, 8.983], [0.519, 2.46, 9.863], [2.865, 5.654, 10.864], [5.43, 3.504, 13.037], [8.358, 1.677, 8.545], [8.595, 7.397, 7.838], [8.01, 4.345, 7.65], [4.346, 6.181, 10.366], [7.079, 8.586, 5.885], [9.936, 0.556, 15.889], [4.397, 6.359, 8.761], [4.321, 5.8, 7.265], [2.585, 10.202, 11.362], [4.572, 8.268, 12.419], [9.134, 8.709, 10.304], [8.004, 8.449, 15.02], [8.074, 7.173, 13.95], [0.946, 1.65, 8.527], [9.325, 7.361, 9.345], [2.76, 8.645, 8.296], [6.035, 1.255, 9.807], [5.806, 3.702, 11.494], [8.089, 6.135, 5.658], [7.242, 4.876, 6.305], [7.931, 10.438, 11.911], [4.406, 1.627, 9.798], [5.591, 9.19, 13.154], [6.336, 0.711, 5.403], [4.807, 7.612, 10.953], [5.497, 5.152, 10.871], [6.229, 2.314, 7.442], [4.254, 6.894, 13.343], [2.416, 3.864, 12.841], [0.662, 1.818, 6.916], [0.393, 9.435, 6.309], [3.767, 2.085, 8.376], [6.037, 2.273, 5.844], [2.039, 2.406, 6.34], [8.977, 3.139, 8.114], [6.831, 1.205, 8.442], [9.023, 1.739, 15.173], [0.237, 0.528, 6.01], [6.647, 10.227, 7.822], [4.456, 2.57, 5.704], [3.451, 2.866, 6.959], [8.766, 9.075, 11.868], [1.895, 8.942, 5.867], [1.874, 4.488, 11.453], [9.952, 2.892, 6.831], [6.951, 3.549, 5.333], [3.434, 4.455, 7.241], [9.718, 8.455, 5.715], [8.378, 7.651, 6.25], [4.517, 2.781, 10.917], [10.166, 1.662, 10.957], [3.227, 8.516, 6.722], [7.457, 1.282, 15.002], [9.564, 6.503, 14.079], [3.125, 8.999, 12.274], [3.613, 6.975, 6.394], [3.821, 5.567, 15.427], [5.106, 0.182, 15.787], [6.135, 9.835, 6.324], [8.683, 6.136, 10.055], [0.512, 7.299, 9.16], [1.09, 4.388, 15.408], [0.296, 9.447, 7.922], [5.799, 5.492, 6.699], [3.424, 7.011, 14.726], [1.442, 9.598, 10.36], [1.503, 0.359, 21.991], [5.338, 9.114, 21.512], [9.161, 7.242, 19.102], [0.135, 0.363, 23.464], [6.725, 7.399, 19.966], [9.34, 2.109, 23.091], [1.503, 7.359, 21.99], [9.34, 9.108, 23.094], [9.239, 5.604, 16.642], [9.686, 1.944, 18.375], [2.076, 10.03, 16.87], [10.016, 9.41, 12.945], [5.383, 7.362, 23.47], [4.946, 6.433, 17.161], [8.195, 0.359, 23.52], [2.926, 3.772, 16.464], [2.615, 2.109, 21.707], [10.264, 3.907, 17.461], [4.471, 8.012, 18.28], [8.994, 3.159, 15.998], [0.136, 7.362, 23.464], [8.195, 3.86, 23.518], [4.088, 9.108, 23.095], [6.752, 7.36, 21.996], [10.346, 9.612, 18.706], [0.088, 5.615, 21.507], [3.949, 9.675, 17.019], [7.863, 2.11, 21.708], [3.782, 5.171, 17.97], [6.872, 2.074, 17.809], [7.745, 5.674, 19.398], [1.503, 3.86, 21.99], [0.451, 7.66, 18.444], [8.194, 7.358, 23.521], [5.384, 0.361, 23.469], [7.864, 5.61, 21.707], [4.508, 10.6, 18.764], [7.972, 2.245, 19.337], [7.866, 9.109, 21.708], [5.384, 3.861, 23.47], [4.087, 5.609, 23.096], [7.022, 6.035, 14.425], [9.136, 4.251, 19.064], [4.088, 2.108, 23.097], [5.649, 2.111, 16.289], [1.059, 5.744, 17.684], [0.089, 9.114, 21.508], [5.337, 5.614, 21.513], [1.737, 7.311, 19.86], [0.135, 3.861, 23.462], [2.943, 3.86, 23.518], [2.131, 0.9, 12.357], [7.34, 0.258, 19.921], [0.682, 0.68, 17.81], [6.83, 3.902, 19.917], [6.752, 0.358, 21.997], [7.046, 8.999, 17.752], [1.414, 2.654, 17.282], [6.87, 6.046, 17.581], [2.943, 0.359, 23.519], [0.35, 6.284, 15.547], [0.088, 2.114, 21.505], [2.616, 9.11, 21.704], [1.873, 0.837, 19.527], [9.339, 5.609, 23.092], [6.752, 3.86, 21.996], [5.337, 2.115, 21.512], [3.384, 2.053, 19.559], [10.327, 8.042, 16.472], [2.942, 7.359, 23.517], [5.921, 9.2, 19.27], [2.615, 5.61, 21.706], [5.368, 4.986, 14.213], [7.377, 3.36, 11.186], [0.169, 0.731, 12.592], [8.246, 7.688, 16.977], [4.083, 2.519, 17.703], [6.598, 9.98, 14.56], [5.924, 4.021, 15.863], [9.044, 4.643, 11.002], [0.578, 3.682, 13.638], [9.859, 2.102, 13.786], [3.722, 2.623, 15.121], [7.957, 7.769, 12.462], [9.918, 9.283, 14.958], [3.623, 2.418, 13.135], [2.516, 5.558, 19.429], [1.814, 3.297, 10.307], [3.713, 0.315, 10.357], [4.243, 7.957, 15.784], [7.677, 4.764, 15.921], [2.307, 3.689, 19.866], [8.16, 1.57, 11.082], [0.305, 4.711, 11.887], [8.936, 9.234, 19.959], [1.882, 7.309, 14.683]]}, "run_times": ["melt and quench of 2 cells with the learned potential PET-MAD, 64 runs (168 atoms): 2,048 to 5,435 s each on 4 vCPUs (AMD EPYC, Intel Xeon).", "r²SCAN relaxation, 128 runs (168 atoms): 111 to 1,016 s each on 16 vCPUs (AMD EPYC, Intel Xeon).", "HSE06 single point, 4 runs (168 atoms): 385 to 671 s each on 16 vCPUs (AMD EPYC, Intel Xeon)."]}